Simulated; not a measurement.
{"formula": "Ti2NiRu", "space_group": "P4/mmm", "property": "magnetic moments under pressure", "method": {"name": "r²SCAN, from cells of slightly less and more volume with the shape and atoms relaxed, at 0 K", "program": "dft", "known_error": "In our tests of r²SCAN on three strongly magnetic metals, the net moment's fall with pressure was within 12% of the measured one in two of them, but three times too small in YFe₂, and in 29 crystals whose d ln m/d ln V was 1 or more, another meta-GGA found no magnetic order in half, and typically differed by a factor of two in the rest."}, "caution": "The crystal's structure or ground state is in some doubt; see the notes after the results.", "structure": {"cell": {"a": 4.268, "c": 3.07}, "sites": [["Ti", "2e", 0, 0.5, 0.5], ["Ni", "1a", 0, 0, 0], ["Ru", "1c", 0.5, 0.5, 0]], "relaxed_in": "r²SCAN", "starting_structure": "a calculated one from the Alexandria database"}, "values": {"log_moment_slope_with_log_volume": 2.27, "hydrostatic_bulk_modulus_GPa": 193}, "ground_state": {"method": "r²SCAN", "program": "dft", "energy_above_hull_meV_per_atom": 54, "magnetic_order": "antiferromagnetic"}, "notes_on_the_results": {"notes": ["With 2% less and more volume (steps of 0.02 in ln V), and the shape and atoms relaxed, in the same magnetic order, the pressure changes by +4.02 and −3.71 GPa, which is a bulk modulus of 193 GPa. Each 1% of volume changes a by 0.36% and c by 0.29%.", "The integral of the spin density's size, which is 0.27 μB per atom, changes by −4.75% when squeezed and by +4.32% when stretched, so d ln m/d ln V is 2.27.", "The remaining notes are on the crystal's structure and ground state.", "Only some starts reach its moments, and DFT often gives such a metal moments that the real one lacks, so this one's may not be real."]}, "run_times": {"this_property": ["r²SCAN relaxation in a fixed cell, 6 runs (8 atoms, 768 k-points, spin-polarised, 1 step): 17 to 37 s each on 16 vCPUs (Intel Xeon), summing to 2.7 min."]}}